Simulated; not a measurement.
{"formula": "Hf3Fe8Ga", "space_group": "R3m", "property": "orbital make-up of the electronic states", "method": {"name": "r²SCAN, with Löwdin's projections of the states", "program": "our DFT code", "known_error": "In our tests on 61 crystals, our DFT code and VASP agreed within 0.05 eV on a centre and 1 point on a share nine times in ten, but another choice of orbitals often changes a share by 10 to 60% of itself, and typically moves a centre by 0.1 eV, or by 0.3 for an early metal's d and 0.7 for a metal's p."}, "notes": ["Our DFT code projects the states on free atoms' orbitals, made orthogonal by Löwdin's method, and our own script averages over energy, so counts and shares are approximate.", "A shell's centre is the mean energy of the middle 80% of its filled states, over all its element's atoms, and its marks are the means around their 10% and 90% points. Its count includes its share of the bonds, so a formally empty shell has one too.", "Energies are from the Fermi level, and states are counted down to −12 eV, or −17 for Hf 5d, Ga 4s and Ga 4p. A shell may have gaps between its marks, so its centre is a mean and needn't be a level. Weight in a distant band can pull a mark far out, and the centre too.", "Densities of states are of both spins, and are converged to about 5%, except beside narrow peaks and in dips. Those at the Fermi level are averaged over about 0.1 eV, so beside a steep edge they take in its tail.", "The rest of the states lies in shells that aren't named, such as most elements' outer s, or in no orbital, as between the atoms. Most metals' empty p shells aren't projected on, so their neighbours' counts and shares take in part of that weight.", "These states are calculated without spin–orbit coupling, which would split Hf 5d.", "The remaining notes are on the crystal's structure and ground state.", "r²SCAN puts the magnetic metals Cr, Fe and Co too low in energy beside many of their compounds, so one that has been made can seem unstable, most of all where that element is among its competing phases.", "r²SCAN can give a metal moments that are too large, or that the real one lacks, and can choose the wrong order."], "structure": {"cell": {"a": 4.919, "c": 24.044}, "sites": [["Hf", "3a", 0, 0, 0], ["Hf", "3a", 0, 0, 0.1274], ["Hf", "3a", 0, 0, 0.5064], ["Fe", "3a", 0, 0, 0.3146], ["Fe", "3a", 0, 0, 0.8149], ["Fe", "9b", 0.1664, 0.8336, 0.3979], ["Fe", "9b", 0.1676, 0.8324, 0.8987], ["Ga", "3a", 0, 0, 0.6299]], "relaxed_in": "r²SCAN", "starting_structure": "a calculated one from the Alexandria database"}, "values": {"filled_shells": {"Hf 5d": {"electrons_per_atom": 3.2, "centre_eV": -2.37, "lower_mark_eV": -4.8, "upper_mark_eV": -0.6}, "Fe 3d": {"electrons_per_atom": 6.8, "centre_eV": -2.35, "lower_mark_eV": -4.2, "upper_mark_eV": -0.8}, "Ga 4s": {"electrons_per_atom": 1.2, "centre_eV": -7.01, "lower_mark_eV": -8.7, "upper_mark_eV": -2.4}, "Ga 4p": {"electrons_per_atom": 2.6, "centre_eV": -3.44, "lower_mark_eV": -5.9, "upper_mark_eV": -0.9}}, "states_at_the_fermi_level_per_eV_per_atom": 0.52, "mean_states_per_eV_per_atom_in_ranges_from_the_fermi_level": {"−1.5 to 0 eV": 1.25, "−0.3 to 0 eV": 0.77, "0 to 0.3 eV": 0.47, "0 to 1.5 eV": 0.69}, "shares_at_the_fermi_level_percent": {"Fe 3d": 59, "Hf 5d": 20, "Ga 4p": 5, "Ga 4s": 1, "the rest": 17}, "states_at_the_fermi_level_per_eV_per_atom_of_its_element": {"Hf 5d": 0.4, "Fe 3d": 0.45, "Ga 4s": 0.035, "Ga 4p": 0.28}}, "ground_state": {"method": "r²SCAN", "program": "our DFT code", "energy_above_hull_meV_per_atom": 37, "magnetic_order": "ferrimagnetic"}, "notes_on_the_results": {"notes": ["Within 1.5 eV of the Fermi level the density of states, per eV and atom and averaged over about 0.1 eV, is highest (2.10) at −1.25 eV. It stays above half of that from −1.73 to −0.83 eV, which reaches beyond those 1.5 eV. Within 1.5 eV of the Fermi level it is lowest (0.42) at +0.45 eV."]}, "run_times": {"this_property": ["Our DFT code, r²SCAN single point with density of states (12 atoms, 9×9×9 k-mesh, 16×16×16 k-mesh for the density of states, spin-polarised): 4.0 min on 16 vCPUs (AMD EPYC)."]}}